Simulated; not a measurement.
{"formula": "Zn2VWO6", "space_group": "P2_1/c", "property": "a calculation that gave no result", "of": {"calculation": "magnetocrystalline anisotropy", "settings": {"functional": "r2SCAN", "self-consistent": false}}, "method": {"name": "magnetocrystalline anisotropy, for the crystal as relaxed in r²SCAN+U (U = 1 eV on V and 3 eV on W)", "program": "dft"}, "notes": ["The remaining notes are on the crystal's structure and ground state.", "The gap in r²SCAN+U may be too narrow, but a U on Mo or W can also open a gap in a crystal that is really a metal.", "The magnetic orders were compared without spin–orbit coupling, which is strong on W, and can change which is lowest.", "r²SCAN+U can choose the wrong magnetic order, or give one to a crystal that really has none."], "caution": "The crystal's structure or ground state is in some doubt; see the notes after the results.", "structure": {"cell": {"a": 5.198, "b": 5.182, "c": 9.258, "beta": 124.14}, "sites": [["Zn", "4e", 0.2594, 0.0274, 0.7469], ["V", "2a", 0, 0, 0], ["W", "2d", 0.5, 0, 0.5], ["O", "4e", 0.1049, 0.1783, 0.4342], ["O", "4e", 0.2738, 0.6853, 0.4353], ["O", "4e", 0.3669, 0.0848, 0.252]], "relaxed_in": "r²SCAN+U (U = 1 eV on V and 3 eV on W)", "starting_structure": "a calculated one from the Alexandria database"}, "ground_state": {"method": "r²SCAN+U", "program": "dft", "energy_above_hull_meV_per_atom": 90, "magnetic_order": "antiferromagnetic"}, "notes_on_the_results": {"notes": ["The anisotropy is not settled, since the spins' response to spin–orbit coupling comes out unstable. An unstable response may be the method's fault, or the calculated collinear order may be no minimum.", "The remaining notes are on the crystal's structure and ground state.", "The lowest calculated mixture of competing phases rests on the fitted energy of W, with which that metal's compounds are usually off by 0.1 eV for each of its atoms, and seldom by over 0.3. Alloys and other metal-rich compounds of W are left out in r²SCAN+U, and one of them might lower the mixture."]}, "run_times": {"this_calculation": ["r²SCAN single point with force-theorem magnetic anisotropy, stopped by an error, 3 runs (20 atoms, 48 k-points, spin-polarised): 39 s to 1.7 min each on 16 vCPUs (AMD EPYC), summing to 3.1 min."]}}